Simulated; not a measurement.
{"formula": "RbTl3Np2Se6", "space_group": "C2/m", "property": "Bader charges", "method": {"name": "r²SCAN+rVV10, with Bader's analysis of the density", "program": "our DFT code", "known_error": "In our tests on over 100 crystals, our DFT code's and VASP's mean charges of an element differed by 0.01 e in the median, and by about 0.3 e at most, in perchlorates, where our DFT code's match a calculation with all the electrons."}, "notes": ["Sites are numbered by element in the order of the structure's list, and are given only where an element's atoms differ by 0.05 e or more.", "A Bader charge is not an oxidation state: in a salt it's usually smaller, and in an alloy it also counts how the atoms share the space.", "Our own script averages the atoms' charges, and gives any maximum of the density on a bond between two like atoms of a non-metal or metalloid to those atoms.", "The values leave out spin–orbit coupling.", "The remaining notes are on the crystal's structure and ground state.", "A partly filled 5f shell has several states in r²SCAN, and a calculation can end in one that is up to 0.1 eV per atom above the lowest, with another gap and another ranking of the magnetic orders.", "The ground state's moments on neptunium are the spins alone, without the orbital moments that spin–orbit coupling brings. The real moments on neptunium, and their order, may be quite different, or they may vanish.", "r²SCAN puts the filled 5f levels of neptunium too high and the empty ones too low, so the real gap may be much wider than r²SCAN's.", "With spin–orbit coupling a gap in r²SCAN+rVV10 is usually too narrow, so it needn't be nearer the real one than the gap without.", "r²SCAN+rVV10 can choose the wrong magnetic order, or give one to a crystal that really has none."], "caution": "The crystal's structure or ground state is in some doubt; see the notes after the results.", "values": {"mean_charges_e": {"Rb": 0.78, "Tl": 0.56, "Np": 1.87, "Se": -1.03}, "charges_of_unlike_sites_e": {"Se1": -1.05, "Se2": -1.06, "Se3": -0.98}, "mean_basin_volumes_Å3": {"Rb": 27.0, "Tl": 32.6, "Np": 21.0, "Se": 34.4}}, "structure": {"cell": {"a": 19.61, "b": 4.278, "c": 9.118, "beta": 102.88}, "sites": [["Rb", "2a", 0, 0, 0], ["Tl", "2c", 0, 0, 0.5], ["Tl", "4i", 0.3435, 0, 0.1685], ["Np", "4i", 0.3257, 0, 0.6653], ["Se", "4i", 0.176, 0, 0.557], ["Se", "4i", 0.1834, 0, 0.1298], ["Se", "4i", 0.4643, 0, 0.7205]], "relaxed_in": "r²SCAN+rVV10", "starting_structure": "a calculated one from the Alexandria database"}, "ground_state": {"method": "r²SCAN+rVV10", "program": "our DFT code", "energy_above_hull_meV_per_atom": 49, "magnetic_order": "antiferromagnetic"}, "notes_on_the_results": {"notes": ["The remaining notes are on the crystal's structure and ground state.", "The ground state's band edges weren't searched for again with spin–orbit coupling, so its gap with that may be too wide."]}, "run_times": {"this_property": ["Our DFT code, r²SCAN+rVV10 single point with Bader charges (24 atoms, 60 k-points, spin-polarised): 10 min on 16 vCPUs (Intel Xeon)."]}}